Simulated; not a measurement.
{"step": "Co(PF3)2* → Co(PF3)* + PF3*", "face": "Co(0001)", "about": "Part of a network of reactions for the thermal atomic layer deposition of Co on itself. The slab was cut from the crystal at rev-vdW-DF2's lattice (a = 2.478, c = 4.003 Å), and is 6.0 Å thick, with its lowest 50% of atoms held. It's a magnet in rev-vdW-DF2, with up to 1.7 μB on an atom, and the learned potentials that proposed its structures take no spin. In rev-vdW-DF2's tests of this slab with Cl, CO and an adatom, a finer k-mesh than the energies' moved an energy of adsorption by up to 0.02 eV (1.2%), a wider cell (where the site was the same) by 0.01 eV (0.7%), and more held layers by 0.02 eV (0.9%), where the percentages are of those energies' mean size. r²SCAN+rVV10 makes the clean slab a stronger magnet than rev-vdW-DF2 does (1.80 μB an atom against 1.67), and can stand apart on it: counted from CH₄ and H₂, it puts a C atom 0.67 eV higher, against at most 0.13 on the pure metals without spin.", "method": "Plane-wave PAW DFT in our DFT code. rev-vdW-DF2 made the structures and vibrations, from starts that learned potentials proposed, and r²SCAN+rVV10, optB88-vdW and RPBE are single points on those structures. optB88-vdW is close kin to rev-vdW-DF2, so their agreement shows little, and RPBE has no dispersion, so it binds large fragments too weakly. A star marks what is adsorbed. Each fragment is alone in its cell on a clean face, where a film that grows is crowded and rough. Energies are electronic, with no zero-point energy unless they say so. The slab is Co64, with its lowest 32 atoms held, in a cell of 0.85 nm² by 22.5 Å, with a dipole correction. Its k-mesh is 2×2 shifted for structures and 3×3 shifted for energies, which are extrapolated from a Gaussian smearing of 0.2 eV. Each energy had a search for lower electronic states. rev-vdW-DF2's also tested for a magnet, and the other methods have spin only where it found one. Wavenumbers are with the slab held still, so by the reduced mass the stretch of a bond to one of its atoms is too low, by up to about half where that atom is much the lighter. Reactants and products are each at their lowest found, and apart, from runs that aren't among those timed here. Atoms count as bonded within 1.22 times the sum of their covalent radii plus 0.1 Å, and hollows of different stacking aren't told apart.", "search": "The learned potential PET-MAD began 18 scans and 40 guesses with the bonds half made, and refined the lowest, which it also tried at 24 other places. Another learned potential climbed from 32 copies of the lowest tops. DFT tried 4 of the lowest paths, and a lower one may exist. Moves between sites and conformers are taken to be faster than the step. One calculator jumped between all these structures, which is the likely cause of any warning on its trajectory's energy.", "known_errors": ["Against 15 barriers of small molecules on Ru, Rh, Ir and NiAl, derived from measurements (three are those of functionals that match molecular beams, one of them RPBE), the mean absolute error was 0.41 eV (46% of the mean size) in rev-vdW-DF2, 0.50 (55%) in r²SCAN+rVV10, 0.35 (39%) in optB88-vdW and 0.16 (18%) in RPBE. On average rev-vdW-DF2 put the 7 from the gas 0.56 eV (77%) too low, the 5 splittings on the surface 0.29 eV (31%) too low and the 3 recombinations 0.28 eV (22%) too high. In rev-vdW-DF2, 29 differences between them of over 0.2 eV (0.87 on average) were 58% off, and 86% had the right sign. So rev-vdW-DF2 missed our pass mark (0.2 eV and 25%, with differences under 50% off and 85% right in sign). RPBE met it. Trends between faces are barely tested. No measured case had a halogen, a precursor or a large ligand, or was on Mo or a silicide.", "In all 26 whole reactions that were checked against tabulated enthalpies (of metal halides, carbonyls and RuO₄), all four methods put the way from the gaseous precursor to the film too far uphill, by a mean 1.6 to 1.9 eV a molecule (47% to 57% of the mean size). Their spread doesn't show this error, and how it's shared among the steps is unknown.", "A random 162 steps were searched again on PET-MAD alone, about three times as hard and from another seed. In rev-vdW-DF2 its top was over 0.1 eV lower (about 14% of a typical barrier) in 24, and that much higher in 11. Only 10 of the lower ones were converged saddles that lead to the products, and those were at most 0.5 eV lower.", "As a test of the program alone, VASP made r²SCAN+rVV10 single points on the same structures for 1099 steps of smaller fragments without spin. Its barriers differed from our DFT code's by a mean 0.004 eV (0.6% of their mean size), and by at most 0.03."], "outcome": "The top is a saddle that was converged on DFT's forces, with a negative curvature along its mode. DFT relaxations from its two sides gave the structures before and after it. Those could stop at 0.05 eV/Å, so either may be a shelf and no true minimum. The saddle's mode hardly changes the reacting Co–P distance, so it's mainly another motion, such as a turn, a slide or an approach to the slab.", "top_above_the_reactants_eV": {"rev-vdW-DF2": 0.19, "r²SCAN+rVV10": 0.14, "optB88-vdW": 0.22, "RPBE": 0.16, "range": "0.08 eV, 45% of their mean size (0.08 eV without RPBE)"}, "reaction_energy_eV": {"rev-vdW-DF2": -0.12, "r²SCAN+rVV10": -0.13, "optB88-vdW": -0.1, "RPBE": -0.32, "range": "0.22 eV, 131% of their mean size (0.03 eV without RPBE)", "signs": "agree"}, "rates": {"about": "By transition-state theory, at kT/h over the highest in free energy of the top and the two sides, with no tunnelling, diffusion or count of equivalent paths. Where two fragments meet, a constant is per site, and is to be multiplied by both coverages. The adsorbate's atoms vibrate harmonically on a rigid slab, with imaginary modes and those under 50 cm⁻¹ raised to that, which understates the entropy of what is loosely bound.", "°C": [200, 300, 400], "forward": {"rev-vdW-DF2_zero_point_change_to_the_top_eV": -0.03, "rev-vdW-DF2_prefactor_over_the_top_at_300_°C_per_s": "3.7e+12", "log10_rate_constant_per_s": {"rev-vdW-DF2": [10.9, 11.2, 11.4], "r²SCAN+rVV10": [11.4, 11.6, 11.8], "optB88-vdW": [10.6, 10.9, 11.2], "RPBE": [11.1, 11.4, 11.6], "range": [0.8, 0.7, 0.6], "range_without_RPBE": [0.8, 0.7, 0.6]}}, "backward": {"rev-vdW-DF2_zero_point_change_to_the_top_eV": -0.04, "rev-vdW-DF2_prefactor_over_the_top_at_300_°C_per_s": "2.2e+12", "log10_rate_constant_per_s": {"rev-vdW-DF2": [9.5, 10.0, 10.4], "r²SCAN+rVV10": [9.8, 10.3, 10.6], "optB88-vdW": [9.3, 9.9, 10.3], "RPBE": [7.6, 8.5, 9.1], "range": [2.2, 1.8, 1.5], "range_without_RPBE": [0.5, 0.4, 0.3]}}}, "in_rev-vdW-DF2": {"apart": {"Co(PF3)2*": "Co to 3 Co; P to 1 Co (×2)", "Co(PF3)*": "Co to 3 Co; P to 1 Co", "PF3*": "P to 1 Co"}, "along_the_path": {"before": {"eV_against_the_top_on_the_structures_mesh": -0.11, "parting_Co1–P3_Å": 2.79, "bonded": "Co to 4 Co; P to 1 Co (×2)"}, "top": {"eV_against_the_top_on_the_structures_mesh": 0.0, "parting_Co1–P3_Å": 2.86, "bonded": "Co to 4 Co; P to 1 Co; P to 2 Co"}, "after": {"eV_against_the_top_on_the_structures_mesh": -0.31, "parting_Co1–P3_Å": 3.19, "bonded": "Co to 3 Co; P to 1 Co; P to 3 Co"}}, "at_the_top": {"bonds_to_the_slab_Å": {"Co1–Co(s)": [2.22, 2.24, 2.52, 2.73], "P3–Co(s)": [2.05], "P7–Co(s)": [2.13, 2.23]}, "own_bonds_Å": {"F2–P3": 1.58, "P3–F4": 1.58, "P3–F5": 1.64, "Co1–F6": 1.93, "F6–P7": 2.0, "P7–F8": 1.59, "P7–F9": 1.59}, "bader_charge_e": -0.19, "bader_charges_e": {"Co1": 0.52, "F2": -0.8, "P3": 2.18, "F4": -0.8, "F5": -0.79, "F6": -0.68, "P7": 1.75, "F8": -0.79, "F9": -0.79}, "work_function_eV": {"clean": 5.21, "with_it": 5.62}, "d_band_centre_of_the_bonded_atoms_when_clean_eV": -1.39, "moment_of_the_cell_μB": {"clean": 106.89, "with_it": 106.76}, "largest_move_of_a_slab_atom_Å": 0.24, "wavenumbers_cm-1": "113i 16 43 45 61 73 96 139 147 165 171 176 198 200 217 262 301 337 342 377 478 497 671 772 784 806 815", "structure_Å": "Co1 0.00 0.00 1.75; F2 0.79 3.91 2.89; P3 -0.14 2.82 2.22; F4 -1.49 3.25 2.91; F5 0.21 1.66 3.33; F6 -0.02 -1.46 3.00; P7 -0.59 -3.02 1.88; F8 -1.86 -2.98 2.84; F9 0.36 -3.88 2.83; Co(s) -0.04 -1.93 0.13; Co(s) -1.34 0.17 -0.04; Co(s) -0.03 2.28 0.24; Co(s) 1.29 0.17 -0.06; Co(s) -1.26 -4.11 0.07"}}, "notes": ["Past the top further bonds part, to give CoF* + PF3* + PF2*, so the path doesn't end at the equation's products, and any backward rate follows only from detailed balance."], "doubts": ["Some of these results are doubtful; see the notes after them."], "notes_on_the_results": {"doubts": ["Co(PF3)2* has a ligand that touches its Co only by another atom than the usual P, which is 3.13 Å away.", "Co(PF3)2* has a ligand that touches its Co only by another atom than the usual P, which is 3.13 Å away.", "Co(PF3)* has a ligand that touches its Co only by another atom than the usual P, which is 3.18 Å away.", "Co(PF3)* is 0.36 eV higher in rev-vdW-DF2 in the lowest pose found with no bond past the usual limit."]}, "run_times": ["a search for a fragment's poses with the learned potential PET-MAD (73 atoms): 817 s on 16 vCPUs (Intel Xeon).", "a search for a step's saddles with the learned potential PET-MAD (73 atoms): 975 s on 16 vCPUs (AMD EPYC).", "rev-vdW-DF2 search for a saddle and its ends in our DFT code, with the learned potential PET-MAD choosing the steps, 3 runs (73 atoms): 994 to 1,215 s each on 16 vCPUs (AMD EPYC, Intel Xeon).", "rev-vdW-DF2 relaxation of a slab in our DFT code (64 atoms): 82 s on 16 vCPUs (Intel Xeon).", "rev-vdW-DF2 single point on a slab in our DFT code, with a search for lower electronic states, 3 runs (64 to 73 atoms): 138 to 396 s each on 16 vCPUs (AMD EPYC, Intel Xeon).", "r²SCAN+rVV10 single point on a slab in our DFT code, with a search for lower electronic states, 2 runs (64 to 73 atoms): 241 to 426 s each on 16 vCPUs (AMD EPYC).", "optB88-vdW single point on a slab in our DFT code, with a search for lower electronic states, 2 runs (64 to 73 atoms): 231 to 277 s each on 16 vCPUs (AMD EPYC, Intel Xeon).", "RPBE single point on a slab in our DFT code, with a search for lower electronic states, 2 runs (64 to 73 atoms): 124 to 242 s each on 16 vCPUs (AMD EPYC, Intel Xeon).", "searches for saddles and their ends with a learned potential, and not DFT (73 atoms): 26 s on one shared H100.", "rev-vdW-DF2 force constants of an adsorbate by finite differences in our DFT code, 2 runs (73 atoms): 394 to 746 s each on 16 vCPUs (AMD EPYC)."]}